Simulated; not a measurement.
{"formula": "FeNiSi", "space_group": "Pnma", "property": "Bader charges", "method": {"name": "r²SCAN, with Bader's analysis of the density", "program": "our DFT code", "known_error": "In our tests on over 100 crystals, our DFT code's and VASP's mean charges of an element differed by 0.01 e in the median, and by about 0.3 e at most, in perchlorates, where our DFT code's match a calculation with all the electrons."}, "notes": ["A Bader charge is not an oxidation state: in a salt it's usually smaller, and in an alloy it also counts how the atoms share the space.", "Our own script averages the atoms' charges, and gives any maximum of the density on a bond between two like atoms of a non-metal or metalloid to those atoms.", "Electrons between the atoms, as in an electride, count as an atom's unless the density has a maximum there.", "The remaining notes are on the crystal's structure and ground state.", "r²SCAN puts the magnetic metals Cr, Fe and Co too low in energy beside many of their compounds, so one that has been made can seem unstable, most of all where that element is among its competing phases.", "r²SCAN can give a metal moments that are too large, or that the real one lacks, and can choose the wrong order."], "values": {"mean_charges_e": {"Fe": 0.34, "Ni": -0.54, "Si": 0.21}, "mean_basin_volumes_Å3": {"Fe": 10.9, "Ni": 11.7, "Si": 11.5}}, "structure": {"cell": {"a": 5.581, "b": 3.563, "c": 6.871}, "sites": [["Fe", "4c", 0.0391, 0.25, 0.1825], ["Ni", "4c", 0.1448, 0.25, 0.5587], ["Si", "4c", 0.2448, 0.25, 0.8759]], "relaxed_in": "r²SCAN", "starting_structure": "a calculated one from the Materials Project"}, "ground_state": {"method": "r²SCAN", "program": "our DFT code", "energy_above_hull_meV_per_atom": 32, "magnetic_order": "antiferromagnetic"}, "notes_on_the_results": {"notes": ["The remaining notes are on the crystal's structure and ground state.", "Against the structure on which the magnetic orders were first compared, the lowest one's relaxation shifts atoms by up to 0.05 Å."]}, "run_times": {"this_property": ["Our DFT code, r²SCAN single point with Bader charges (12 atoms, 660 k-points, spin-polarised): 61 s on 16 vCPUs (AMD EPYC)."]}}